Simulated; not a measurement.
{"formula": "RbNpS2", "space_group": "P6_3/mmc", "property": "band gap", "method": {"name": "HSE06, without phonons or spin–orbit coupling", "program": "dft", "known_error": "We have no test on such magnets, and in our tests on four magnetic dioxides of actinides HSE06 missed the measured gap by 0.3 eV on average."}, "notes": ["The least direct gap is taken within one spin.", "HSE06 with spin–orbit coupling isn't set up here for magnets.", "Spin–orbit coupling, which is left out, splits a partly filled f shell, and may change this gap markedly.", "The remaining notes are on the crystal's structure and ground state.", "A partly filled 5f shell has several states in r²SCAN, and a calculation can end in one that is up to 0.1 eV per atom above the lowest, with another gap and another ranking of the magnetic orders.", "The ground state's moments on neptunium are the spins alone, without the orbital moments that spin–orbit coupling brings. The real moments on neptunium, and their order, may be quite different, or they may vanish.", "r²SCAN puts the filled 5f levels of neptunium too high and the empty ones too low, so the real gap may be much wider than r²SCAN's.", "The ground state's two gaps alone don't show whether spin–orbit coupling has inverted the bands.", "r²SCAN+rVV10 can choose the wrong magnetic order, or give one to a crystal that really has none."], "caution": "The crystal's structure or ground state is in some doubt; see the notes after the results.", "values": {"band_gap_eV": 1.37, "gap_type": "indirect, but nearly direct", "valence_top_at": "Γ", "conduction_bottom_at": "M", "least_direct_gap_eV": 1.4, "least_direct_gap_at": "M", "band_gap_with_spin_orbit_eV": null}, "structure": {"cell": {"a": 4.159, "c": 15.287}, "sites": [["Rb", "2c", "1/3", "2/3", 0.25], ["Np", "2a", 0, 0, 0], ["S", "4f", "1/3", "2/3", 0.5991]], "relaxed_in": "r²SCAN+rVV10", "starting_structure": "a calculated one from the Alexandria database"}, "ground_state": {"method": "r²SCAN+rVV10", "program": "dft", "energy_above_hull_meV_per_atom": 0, "band_gap_eV": 0.52, "band_gap_with_spin_orbit_eV": 0.23, "magnetic_order": "ferromagnetic", "kind_of_order_is_decided_in_this_method": false}, "notes_on_the_results": {"notes": ["Both edges belong to the majority spin.", "The remaining notes are on the crystal's structure and ground state.", "The magnetic order is undecided, since the lowest states are too close to rank with confidence."]}, "run_times": {"this_property": ["HSE06 single point with band energies, 2 runs (8 atoms, 30 k-points, bands at 5 k-points, spin-polarised): 3.8 to 7.2 min each on 16 vCPUs (Intel Xeon).", "PBEsol+U single point, 3 runs (8 atoms, 12 k-points, spin-polarised): 28 s to 2.7 min each on 4 vCPUs (Intel Xeon), summing to 4.6 min.", "PBEsol+U search for the lowest filling of the orbitals (8 atoms, 12 k-points, spin-polarised, light settings): 5.4 min on 4 vCPUs (Intel Xeon).", "Together these used 3.6 vCPU-hours."]}}